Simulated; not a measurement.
{"formula": "KBiTeO6", "space_group": "P312", "property": "Bader charges", "method": {"name": "r²SCAN, with Bader's analysis of the density", "program": "our DFT code", "known_error": "In our tests on over 100 crystals, our DFT code's and VASP's mean charges of an element differed by 0.01 e in the median, and by about 0.3 e at most, in perchlorates, where our DFT code's match a calculation with all the electrons."}, "notes": ["A Bader charge is not an oxidation state: in a salt it's usually smaller, and in an alloy it also counts how the atoms share the space.", "Our own script averages the atoms' charges, and gives any maximum of the density on a bond between two like atoms of a non-metal or metalloid to those atoms.", "The values leave out spin–orbit coupling.", "The remaining notes are on the crystal's structure and ground state.", "The gap in r²SCAN is typically 20 to 30% too narrow, by our tests."], "structure": {"cell": {"a": 5.412, "c": 5.936}, "sites": [["K", "1a", 0, 0, 0], ["Bi", "1d", "1/3", "2/3", 0.5], ["Te", "1f", "2/3", "1/3", 0.5], ["O", "6l", 0.3929, 0.0235, 0.6893]], "relaxed_in": "r²SCAN", "starting_structure": "a calculated one from the Alexandria database"}, "values": {"mean_charges_e": {"K": 0.9, "Bi": 2.6, "Te": 3.36, "O": -1.14}, "mean_basin_volumes_Å3": {"K": 21.0, "Bi": 13.2, "Te": 8.8, "O": 17.2}}, "ground_state": {"method": "r²SCAN", "program": "our DFT code", "energy_above_hull_meV_per_atom": 40, "magnetic_order": "none"}, "notes_on_the_results": {"notes": ["The basins leave out 3% of the cell, where the density is under 0.001 electrons per bohr³."]}, "run_times": {"this_property": ["Our DFT code, r²SCAN single point with Bader charges (9 atoms, 7×7×7 k-mesh): 16 s on 4 vCPUs (Intel Xeon)."]}}